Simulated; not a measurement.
{"formula": "TaMo5", "space_group": "C2/m", "property": "electric field gradients and quadrupole couplings", "method": {"name": "r²SCAN", "program": "dft", "known_error": "In our tests on 74 crystals, 83 quadrupole couplings of various elements lay typically 10% from the measured ones, and within 25% four times in five, though small ones can be far off."}, "notes": ["The gradients are for atoms at rest. Vzz is the tensor's principal value of largest size. A coupling is the size of eQVzz/h, for the isotope's tabulated quadrupole moment Q (Stone, IAEA, INDC(NDS)-0833, 2021). A site's number counts its element's sites in the structure's order.", "Spin–orbit coupling is left out, which can move the gradients at and beside Ta. In our tests it moved some heavy elements' by next to nothing, and Bi's in Bi₂Se₃ by over half."], "caution": "Some of these results are doubtful; see the notes after them.", "structure": {"cell": {"a": 10.034, "b": 3.172, "c": 6.347, "beta": 108.4}, "sites": [["Ta", "2a", 0, 0, 0], ["Mo", "2c", 0, 0, 0.5], ["Mo", "4i", 0.3309, 0, 0.6626], ["Mo", "4i", 0.3319, 0, 0.1691]], "relaxed_in": "r²SCAN", "starting_structure": "a calculated one from the Alexandria database"}, "values": {"sites": {"Ta": {"Vzz_1e21_V_per_m2": -3.13, "asymmetry": 0.6, "isotope": "181Ta", "quadrupole_coupling_size_MHz": 240, "highest_NQR_line_MHz": 49.5}, "Mo1": {"Vzz_1e21_V_per_m2": -1.35, "asymmetry": 0.67, "Vzz_axis": "at 48° to its shortest bond (to Mo)", "isotope": "95Mo", "quadrupole_coupling_size_MHz": 0.719, "highest_NQR_line_MHz": 0.201}, "Mo2": {"Vzz_1e21_V_per_m2": 0.34, "asymmetry": 0.28, "Vzz_axis": "at 43° to its shortest bond (to Mo)", "isotope": "95Mo", "quadrupole_coupling_size_MHz": 0.182, "highest_NQR_line_MHz": 0.054}, "Mo3": {"Vzz_1e21_V_per_m2": -0.55, "asymmetry": 0.23, "Vzz_axis": "at 63° to its shortest bond (to Mo)", "isotope": "95Mo", "quadrupole_coupling_size_MHz": 0.292, "highest_NQR_line_MHz": 0.087}}}, "ground_state": {"method": "r²SCAN", "program": "dft", "energy_above_hull_meV_per_atom": 1, "magnetic_order": "none"}, "notes_on_the_results": {"notes": ["At Mo1, a coarser mesh of k-points changes the gradient by 6%.", "At Mo2, a coarser mesh of k-points changes the gradient by 22%.", "At Mo3, a coarser mesh of k-points changes the gradient by 22%.", "By Löwdin's projections, Mo1's d orbitals hold 5.21 electrons, and dxy + dx²−y² − (dxz + dyz)/2 − dz² is 0.00, with z along the axis of Vzz; Mo2's d orbitals hold 5.27 electrons, and dxy + dx²−y² − (dxz + dyz)/2 − dz² is −0.04, with z along the axis of Vzz; Mo3's d orbitals hold 5.27 electrons, and dxy + dx²−y² − (dxz + dyz)/2 − dz² is +0.02, with z along the axis of Vzz. These counts move charge from anions to cations, so they compare only between sites with like neighbours, and to about 0.03 electron. A positive imbalance makes Vzz more positive, but uneven p orbitals, which aren't counted, often outweigh it.", "At Ta, a coarser mesh of k-points may change the gradient by up to a quarter, or by 0.04 × 10²¹ V/m² where it is small."]}, "run_times": {"this_property": ["r²SCAN single point with electric field gradients, 2 runs (6 atoms): 14 s (1,920 k-points) and 23 s (3,888 k-points) on 16 vCPUs (AMD EPYC).", "r²SCAN single point (6 atoms, 972 k-points): 32 s on 4 vCPUs (AMD EPYC).", "Together these used 12 vCPU-minutes."]}}